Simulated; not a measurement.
{"formula": "RuAuZn2", "space_group": "P4/mmm", "property": "orbital make-up of the electronic states", "method": {"name": "r²SCAN, with Löwdin's projections of the states", "program": "our DFT code", "known_error": "In our tests on 61 crystals, our DFT code and VASP agreed within 0.05 eV on a centre and 1 point on a share nine times in ten, but another choice of orbitals often changes a share by 10 to 60% of itself, and typically moves a centre by 0.1 eV, or by 0.3 for an early metal's d and 0.7 for a metal's p."}, "notes": ["Our DFT code projects the states on free atoms' orbitals, made orthogonal by Löwdin's method, and our own script averages over energy, so counts and shares are approximate.", "A shell's centre is the mean energy of the middle 80% of its filled states, over all its element's atoms, and its marks are the means around their 10% and 90% points. Its count includes its share of the bonds, so a formally empty shell has one too.", "In our tests against measurement (in arXiv:1505.05245 and arXiv:2007.11150), r²SCAN put the d states of Zn and Cd 1.6 to 3.2 eV too high.", "Energies are from the Fermi level, and states are counted down to −12 eV, or −17 for Zn 3d. A shell may have gaps between its marks, so its centre is a mean and needn't be a level. Weight in a distant band can pull a mark far out, and the centre too.", "Densities of states are of both spins, and are converged to about 5%, except beside narrow peaks and in dips. Those at the Fermi level are averaged over about 0.1 eV, so beside a steep edge they take in its tail.", "The rest of the states lies in shells that aren't named, such as most elements' outer s, or in no orbital, as between the atoms. Most metals' empty p shells aren't projected on, so their neighbours' counts and shares take in part of that weight.", "These states are calculated without spin–orbit coupling, which would split Au 5d."], "caution": "The crystal's structure or ground state is in some doubt; see the notes after the results.", "structure": {"cell": {"a": 3.125, "c": 5.898}, "sites": [["Ru", "1a", 0, 0, 0], ["Au", "1b", 0, 0, 0.5], ["Zn", "2h", 0.5, 0.5, 0.2291]], "relaxed_in": "r²SCAN", "starting_structure": "a calculated one from the Alexandria database"}, "values": {"filled_shells": {"Ru 4d": {"electrons_per_atom": 7.9, "centre_eV": -1.71, "lower_mark_eV": -5.0, "upper_mark_eV": -0.3}, "Au 5d": {"electrons_per_atom": 9.8, "centre_eV": -5.01, "lower_mark_eV": -7.1, "upper_mark_eV": -3.3}, "Zn 3d": {"electrons_per_atom": 10.0, "centre_eV": -7.22, "lower_mark_eV": -7.7, "upper_mark_eV": -6.2}}, "states_at_the_fermi_level_per_eV_per_atom": 0.56, "mean_states_per_eV_per_atom_in_ranges_from_the_fermi_level": {"−1.5 to 0 eV": 0.82, "−0.3 to 0 eV": 0.71, "0 to 0.3 eV": 0.42, "0 to 1.5 eV": 0.31}, "shares_at_the_fermi_level_percent": {"Ru 4d": 72, "Au 5d": 3, "Zn 3d": 3, "the rest": 23}, "states_at_the_fermi_level_per_eV_per_atom_of_its_element": {"Ru 4d": 1.62, "Au 5d": 0.064, "Zn 3d": 0.03}}, "ground_state": {"method": "r²SCAN", "program": "our DFT code", "energy_above_hull_meV_per_atom": 67, "magnetic_order": "ferromagnetic", "kind_of_order_is_decided_in_this_method": false}, "notes_on_the_results": {"notes": ["Within 1.5 eV of the Fermi level the density of states, per eV and atom and averaged over about 0.1 eV, is highest (1.04) at −0.50 eV. It stays above half of that from −2.68 to +0.03 eV, which reaches beyond those 1.5 eV. Within 1.5 eV of the Fermi level it is lowest (0.21) at +0.85 eV.", "The remaining notes are on the crystal's structure and ground state.", "Another structure of this formula, one from Alexandria in space group P4/mmm too but with its atoms arranged differently, lies 61 meV per atom below the crystal.", "The magnetic order is undecided, since the lowest states are too close to rank with confidence. DFT often gives a metal weak moments that the real one lacks, so this one's may not be real."]}, "run_times": {"this_property": ["Our DFT code, r²SCAN single point with density of states (4 atoms, 726 k-points, 4,851-point k-mesh for the density of states, spin-polarised): 57 s on 4 vCPUs (Intel Xeon)."]}}